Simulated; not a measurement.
{"material": "amorphous Zn₄₇In₂₉Sn₁₇Ga₇ oxide", "family": "amorphous oxide semiconductors", "design": {"base": "Zn", "second": "Sn", "second_percent": 17, "third": "Ga", "third_percent": 7, "fourth": "In", "fourth_percent": 29}, "nominal_atomic_percent": {"Ga": 2.98, "In": 12.34, "O": 57.45, "Sn": 7.23, "Zn": 20.0}, "method": "One cell of this glass, which learned potentials quenched from the melt and DFT then relaxed. One cell's values scatter about the glass's. Springs kept the hot anions from pairing. So fast a quench leaves more disorder than a real glass has, and the composition may really crystallise or unmix. VASP then calculated the cells in r²SCAN+rVV10 at one k-point, without spin. A cell counts as relaxed if no force is over 0.15 eV/Å. A learned potential proposes how the ions follow a strain or a field, and directions in which it slides are pinned. That can leave one cell's modulus a fifth too high. The moduli are Voigt's averages, an upper bound. Neighbours are counted within 1.32 times the cation's usual distance to its three nearest anions, and their means are over the cations. The mean bond length averages each kind of bond's median. The formation energy is from the elements' crystals and molecules, whose runs had their own cutoff and k-meshes, with no correction. The electrons' responses are plain r²SCAN's. ε∞ is from our DFT code, by perturbation theory on a 3×3×3 mesh, with the cells as VASP had relaxed them. The ions' part of κ is VASP's, with Born charges from a finite field at one k-point. The spectrum is VASP's, of independent electrons on a 3×3×3 mesh, with the empty bands raised by HSE06's shift. Tauc's line is fitted where α is 30,000 to 200,000 per cm, and no gap is given where it ends well below the cells' lowest transitions. The index is at 633 nm, from our DFT code's ε∞, with that spectrum's dispersion.", "check_against_measurements": {"summary": "Against measurements on dense films and bulk glasses of oxides and oxynitrides, this method's mean error, and its root-mean-square error in a change, were: density 1% low and 5% (45 cases); Young's modulus 18% low and 21% (29 cases); index 1% high and 3% (34 cases); dielectric constant κ 3% low and 37% (76 cases); Tauc gap 13% low and 23% (31 cases, and 1 with no value). Over amorphous materials of all sorts, they were 1% high and 2% for 50 bond lengths, and 1% high and 13% for 53 coordination numbers. No formation energy or thermal conductivity was compared. Those cases had ε∞ from VASP's finite field at one k-point, so the index and κ with our DFT code's ε∞ haven't been compared with measurements.", "properties": {"density": {"bar": "met", "least_change_taken_as_resolved": "12%"}, "Young's modulus": {"bar": "missed, with an error in a change of 21% (23% among films), against a bar of 11% and 64% for predicting no change", "least_change_taken_as_resolved": "26%"}, "refractive index": {"bar": "missed, with an error in a change of 4.1% among films, against a bar of 3.5% and 19% for predicting no change", "least_change_taken_as_resolved": "7%"}, "dielectric constant κ": {"bar": "missed, with an error in a change of 37% (45% among films), against a bar of 15% and 90% for predicting no change", "least_change_taken_as_resolved": "57%"}, "mean bond length": {"bar": "missed, with an error in a change of 2.7% among films, against a bar of 2% and 22% for predicting no change", "least_change_taken_as_resolved": "4%"}, "mean coordination number": {"bar": "missed, with an error in a change of 13% (15% among films), against a bar of 10% and 69% for predicting no change", "least_change_taken_as_resolved": "17%"}}}, "atoms_in_the_cell": {"Ga": 3, "In": 13, "O": 58, "Sn": 7, "Zn": 20}, "density_g_per_cm3": 6.357, "youngs_modulus_gpa": 111.543, "mean_coordination": 5.023, "mean_bond_length_angstrom": 2.066, "formation_energy_ev_per_atom": -1.719, "static_dielectric_constant": 15.437, "refractive_index": 2.159, "bulk_modulus_gpa": 109.857, "shear_modulus_gpa": 41.909, "electronic_dielectric_constant": 4.385, "hse06_gap_between_levels_at_gamma_ev": 2.03, "failures": [], "structure_from_the_learned_potential": {"cubic_cell_side_angstrom": 10.81, "positions_angstrom": {"Ga": [[8.067, 6.46, 8.026], [10.489, 1.043, 9.352], [7.164, 3.824, 5.62]], "In": [[5.067, 2.549, 0.723], [3.861, 10.091, 5.991], [10.731, 0.733, 1.675], [1.28, 7.753, 0.462], [5.691, 8.456, 0.781], [1.983, 2.596, 6.657], [2.366, 5.35, 4.666], [5.822, 8.657, 8.215], [7.649, 3.176, 9.136], [9.125, 8.85, 9.88], [7.294, 1.246, 3.51], [3.156, 10.546, 2.252], [2.056, 5.937, 7.921]], "O": [[8.986, 6.535, 6.359], [7.149, 7.741, 2.426], [1.164, 1.709, 8.338], [3.448, 3.627, 3.947], [5.45, 4.524, 1.729], [3.154, 1.274, 5.586], [3.799, 5.372, 6.583], [1.686, 1.311, 2.67], [2.477, 9.714, 4.301], [8.242, 1.013, 5.501], [6.067, 6.558, 0.136], [7.929, 8.511, 7.935], [4.502, 1.308, 2.3], [10.619, 9.329, 6.02], [6.41, 1.517, 9.856], [3.677, 5.745, 9.224], [5.63, 4.015, 9.894], [1.039, 4.436, 9.169], [9.379, 1.985, 2.848], [10.584, 9.991, 8.868], [9.393, 0.378, 0.044], [7.18, 9.47, 10.44], [2.669, 9.909, 7.813], [9.023, 3.688, 5.516], [0.815, 4.271, 3.362], [10.414, 10.114, 3.233], [1.181, 4.554, 6.337], [5.251, 8.505, 6.107], [8.018, 9.21, 4.584], [7.605, 10.395, 2.222], [4.214, 6.314, 4.068], [6.636, 5.478, 4.971], [3.093, 3.708, 0.604], [2.031, 9.74, 0.648], [6.455, 3.42, 7.298], [9.811, 7.284, 3.745], [4.651, 9.032, 2.507], [1.049, 7.482, 9.137], [0.336, 5.883, 0.756], [5.397, 10.777, 7.528], [0.271, 1.726, 5.468], [10.026, 8.55, 0.961], [8.586, 5.128, 2.589], [4.593, 8.928, 9.841], [0.602, 1.912, 0.017], [1.609, 7.397, 6.445], [8.953, 6.777, 9.669], [9.018, 4.7, 8.248], [3.577, 1.249, 10.209], [6.25, 2.884, 4.328], [3.568, 3.007, 8.166], [1.603, 6.961, 3.423], [6.212, 6.333, 7.862], [9.053, 1.749, 8.408], [3.226, 6.961, 1.002], [7.048, 2.124, 1.518], [8.87, 3.812, 10.742], [5.624, 0.137, 4.618]], "Sn": [[2.153, 2.745, 9.825], [4.352, 5.483, 0.277], [10.139, 5.163, 10.012], [8.919, 8.765, 2.678], [4.958, 4.653, 8.068], [7.463, 0.48, 0.398], [0.977, 8.906, 7.658]], "Zn": [[5.179, 4.64, 3.63], [8.578, 3.408, 1.769], [8.295, 6.205, 4.311], [3.09, 10.133, 9.793], [10.369, 3.068, 4.114], [3.395, 7.531, 2.872], [4.449, 1.907, 4.217], [9.493, 2.07, 6.632], [1.53, 0.593, 4.506], [7.153, 5.875, 1.57], [4.784, 1.382, 8.643], [6.13, 9.121, 3.911], [10.701, 5.871, 2.643], [9.69, 10.692, 4.924], [2.254, 3.225, 2.429], [5.162, 6.629, 5.76], [10.107, 4.975, 6.566], [6.714, 0.308, 6.28], [8.795, 8.453, 6.156], [0.863, 8.257, 4.622]]}}, "structure_relaxed_by_dft": {"cubic_cell_side_angstrom": 10.759, "positions_angstrom": {"Ga": [[8.021, 6.438, 7.985], [10.437, 1.041, 9.296], [7.127, 3.781, 5.584]], "In": [[5.06, 2.554, 0.733], [3.856, 10.052, 5.972], [10.756, 0.608, 1.633], [1.265, 7.708, 0.503], [5.692, 8.407, 0.814], [1.98, 2.623, 6.623], [2.311, 5.382, 4.624], [5.804, 8.626, 8.229], [7.6, 3.167, 9.1], [9.1, 8.81, 9.819], [7.219, 1.191, 3.481], [3.177, 10.523, 2.247], [2.042, 5.918, 7.879]], "O": [[8.938, 6.522, 6.318], [7.105, 7.636, 2.437], [1.164, 1.706, 8.292], [3.404, 3.64, 3.955], [5.437, 4.525, 1.728], [3.151, 1.282, 5.596], [3.768, 5.325, 6.544], [1.697, 1.31, 2.667], [2.498, 9.673, 4.278], [8.197, 1.041, 5.47], [6.065, 6.532, 0.091], [7.899, 8.493, 7.889], [4.525, 1.317, 2.309], [10.58, 9.33, 5.974], [6.364, 1.509, 9.806], [3.658, 5.736, 9.179], [5.616, 4.005, 9.857], [1.043, 4.413, 9.121], [9.371, 1.86, 2.831], [10.557, 9.945, 8.808], [9.355, 0.331, 0.027], [7.137, 9.405, 10.353], [2.678, 9.844, 7.783], [8.987, 3.688, 5.459], [0.797, 4.266, 3.352], [10.414, 9.991, 3.231], [1.166, 4.553, 6.3], [5.266, 8.472, 6.053], [7.975, 9.205, 4.554], [7.549, 10.305, 2.175], [4.164, 6.319, 4.056], [6.584, 5.446, 4.962], [3.079, 3.716, 0.614], [1.943, 9.742, 0.694], [6.413, 3.387, 7.264], [9.743, 7.232, 3.738], [4.655, 9.021, 2.515], [1.023, 7.45, 9.091], [0.348, 5.829, 0.743], [5.382, 10.702, 7.524], [0.269, 1.716, 5.452], [9.972, 8.495, 0.965], [8.568, 5.054, 2.573], [4.555, 8.899, 9.841], [0.585, 1.914, 0.034], [1.609, 7.356, 6.373], [8.896, 6.739, 9.644], [8.967, 4.667, 8.193], [3.55, 1.243, 10.202], [6.216, 2.87, 4.274], [3.556, 2.994, 8.146], [1.566, 6.975, 3.327], [6.16, 6.32, 7.825], [8.98, 1.73, 8.369], [3.231, 6.972, 0.991], [7.037, 2.103, 1.507], [8.827, 3.79, 10.699], [5.59, 0.138, 4.625]], "Sn": [[2.139, 2.739, 9.798], [4.34, 5.483, 0.275], [10.091, 5.132, 9.953], [8.849, 8.701, 2.671], [4.93, 4.629, 8.032], [7.43, 0.464, 0.37], [0.981, 8.86, 7.591]], "Zn": [[5.142, 4.642, 3.623], [8.615, 3.319, 1.775], [8.238, 6.136, 4.279], [3.046, 10.087, 9.776], [10.314, 3.026, 4.064], [3.371, 7.558, 2.868], [4.424, 1.93, 4.226], [9.452, 2.088, 6.608], [1.55, 0.603, 4.506], [7.15, 5.795, 1.516], [4.744, 1.367, 8.608], [6.058, 9.008, 4.004], [10.601, 5.827, 2.61], [9.664, 10.708, 4.871], [2.232, 3.224, 2.42], [5.126, 6.593, 5.753], [10.06, 4.972, 6.514], [6.709, 0.283, 6.276], [8.768, 8.437, 6.113], [0.806, 8.29, 4.504]]}}, "run_times": ["r²SCAN response to a field in our DFT code, 4 runs (99 to 101 atoms): 30 to 40 s each on one H100."]}